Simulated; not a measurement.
{"formula": "BaY6Si3B6O24F2", "space_group": "P3m1", "property": "Raman spectrum", "method": {"name": "harmonic modes at Γ, from force constants, Born charges and Raman tensors by perturbation theory in r²SCAN, with Placzek's formula for a powder's areas at 532 nm and 300 K, off resonance", "program": "The DFT code, with our own scripts for the modes, their symmetries and their areas", "known_error": "In our tests on 40 insulators, half of 110 measured Raman lines were met within 1.4%, and nine in ten within 7%; the line of largest area was the one that is measured strongest in 8 of 10 crystals (whose spectra we took from memory), and no efficiency was set against a measured one."}, "notes": ["Strongest means of largest area. Widths aren't calculated, and a narrow line may stand taller.", "Only a few kinds of bond are examined in naming a mode's motion, so it may also stretch others.", "Stability away from Γ wasn't calculated.", "The remaining notes are on the crystal's structure and ground state.", "The gap in r²SCAN is typically 20 to 30% too narrow, by our tests."], "structure": {"cell": {"a": 10.644, "c": 4.687}, "sites": [["Ba", "1a", 0, 0, -0.0074], ["Y", "3d", 0.2151, 0.7849, 0.0511], ["Y", "3d", 0.7842, 0.2158, 0.0038], ["Si", "3d", 0.4927, 0.5073, 0.6022], ["B", "6e", 0.2505, 0.0002, 0.5223], ["O", "3d", 0.1105, 0.8895, 0.4007], ["O", "3d", 0.4262, 0.5738, 0.8221], ["O", "3d", 0.5694, 0.4306, 0.7713], ["O", "3d", 0.856, 0.144, 0.4076], ["O", "6e", 0.002, 0.263, 0.8243], ["O", "6e", 0.0261, 0.3922, 0.3806], ["F", "1b", "1/3", "2/3", 0.2585], ["F", "1c", "2/3", "1/3", 0.2064]], "relaxed_in": "r²SCAN", "starting_structure": "a calculated one from the Materials Project"}, "values": {"lines_allowed_by_symmetry": 66, "strongest_line_cm-1": 435, "strongest_line_percent_of_area": 11, "strongest_line_efficiency_1e-9_per_cm_per_sr": 12, "total_efficiency_1e-9_per_cm_per_sr": 110, "lines": [{"frequency_cm-1": 84, "symmetry": "A1", "area_percent_of_strongest": 5, "kinetic_energy_and_motion": "Ba 83%"}, {"frequency_cm-1": 102, "symmetry": "E", "area_percent_of_strongest": 2, "kinetic_energy_and_motion": "Ba 79%"}, {"frequency_cm-1": 114, "symmetry": "A1", "area_percent_of_strongest": 20, "kinetic_energy_and_motion": "Y 50%, O 35%"}, {"frequency_cm-1": 117, "symmetry": "E", "area_percent_of_strongest": 17, "kinetic_energy_and_motion": "Y 43%, O 41%"}, {"frequency_cm-1": 126, "symmetry": "E", "area_percent_of_strongest": 18, "kinetic_energy_and_motion": "Y 76%, O 15%"}, {"frequency_cm-1": 147, "symmetry": "E", "area_percent_of_strongest": 2, "kinetic_energy_and_motion": "Y 82%"}, {"frequency_cm-1": 164, "symmetry": "E", "area_percent_of_strongest": 2, "kinetic_energy_and_motion": "O 54%, Y 43%"}, {"frequency_cm-1": 170, "symmetry": "E", "area_percent_of_strongest": 4, "kinetic_energy_and_motion": "Y 47%, O 37%"}, {"frequency_cm-1": 180, "symmetry": "E", "area_percent_of_strongest": 3, "kinetic_energy_and_motion": "O 49%, Y 34%"}, {"frequency_cm-1": 188, "symmetry": "A1", "area_percent_of_strongest": 6, "kinetic_energy_and_motion": "O 48%, Y 45%"}, {"frequency_cm-1": 201, "symmetry": "E", "area_percent_of_strongest": "<1", "kinetic_energy_and_motion": "O 60%, Y 34%"}, {"frequency_cm-1": 205, "symmetry": "A1", "area_percent_of_strongest": 1, "kinetic_energy_and_motion": "Y 76%, O 21%"}, {"frequency_cm-1": 212, "symmetry": "E", "area_percent_of_strongest": 4, "kinetic_energy_and_motion": "O 43%, Y 37%"}, {"frequency_cm-1": 229, "symmetry": "A1", "area_percent_of_strongest": 25, "kinetic_energy_and_motion": "Y 55%, O 38%"}, {"frequency_cm-1": 239, "symmetry": "A1", "area_percent_of_strongest": 7, "kinetic_energy_and_motion": "O 54%, Y 25%"}, {"frequency_cm-1": 242, "symmetry": "E", "area_percent_of_strongest": 16, "kinetic_energy_and_motion": "F 35%, Y 34%, O 26%"}, {"frequency_cm-1": 255, "symmetry": "E", "area_percent_of_strongest": 14, "kinetic_energy_and_motion": "F 68%, O 17%"}, {"frequency_cm-1": 268, "symmetry": "A1", "area_percent_of_strongest": 12, "kinetic_energy_and_motion": "F 43%, O 27%, Y 24%"}, {"frequency_cm-1": 271, "symmetry": "E", "area_percent_of_strongest": 11, "kinetic_energy_and_motion": "Y 46%, O 26%, F 23%"}, {"frequency_cm-1": 278, "symmetry": "A1", "area_percent_of_strongest": 11, "kinetic_energy_and_motion": "F 62%, O 20%"}, {"frequency_cm-1": 280, "symmetry": "E", "area_percent_of_strongest": 4, "kinetic_energy_and_motion": "O 56%, F 20%"}, {"frequency_cm-1": 284, "symmetry": "E", "area_percent_of_strongest": 10, "kinetic_energy_and_motion": "O 64%, F 17%"}, {"frequency_cm-1": 301, "symmetry": "A1", "area_percent_of_strongest": 30, "kinetic_energy_and_motion": "O 48%, F 25%, Y 20%"}, {"frequency_cm-1": 315, "symmetry": "A1", "area_percent_of_strongest": 32, "kinetic_energy_and_motion": "F 45%, O 31%"}, {"frequency_cm-1": 320, "symmetry": "E", "area_percent_of_strongest": 12, "kinetic_energy_and_motion": "O 86%; bends B₆O₁₈ groups"}, {"frequency_cm-1": 328, "symmetry": "E", "area_percent_of_strongest": 25, "kinetic_energy_and_motion": "O 78%"}, {"frequency_cm-1": 340, "symmetry": "E", "area_percent_of_strongest": 47, "kinetic_energy_and_motion": "O 76%; bends B₆O₁₈ groups"}, {"frequency_cm-1": 357, "symmetry": "A1", "area_percent_of_strongest": 12, "kinetic_energy_and_motion": "O 87%; bends B₆O₁₈ groups"}, {"frequency_cm-1": 371, "symmetry": "A1", "area_percent_of_strongest": 14, "kinetic_energy_and_motion": "O 71%; bends B₆O₁₈ groups"}, {"frequency_cm-1": 380, "symmetry": "E", "area_percent_of_strongest": 39, "kinetic_energy_and_motion": "O 90%; bends B₆O₁₈ groups"}, {"frequency_cm-1": 393, "symmetry": "A1", "area_percent_of_strongest": 2, "kinetic_energy_and_motion": "O 85%; bends B₆O₁₈ groups"}, {"frequency_cm-1": 403, "symmetry": "E", "area_percent_of_strongest": 22, "kinetic_energy_and_motion": "O 85%"}, {"frequency_cm-1": 423, "symmetry": "E", "area_percent_of_strongest": 2, "kinetic_energy_and_motion": "O 69%, Si 17%"}, {"frequency_cm-1": 435, "symmetry": "A1", "area_percent_of_strongest": 10, "kinetic_energy_and_motion": "O 77%, Si 21%"}, {"frequency_cm-1": 435, "symmetry": "E", "area_percent_of_strongest": 100, "kinetic_energy_and_motion": "O 85%; bends B₆O₁₈ groups"}, {"frequency_cm-1": 463, "symmetry": "E", "area_percent_of_strongest": 29, "kinetic_energy_and_motion": "O 83%"}, {"frequency_cm-1": 467, "symmetry": "A1", "area_percent_of_strongest": 18, "kinetic_energy_and_motion": "O 86%; bends B₆O₁₈ groups"}, {"frequency_cm-1": 488, "symmetry": "E", "area_percent_of_strongest": 37, "kinetic_energy_and_motion": "O 76%, Si 19%"}, {"frequency_cm-1": 515, "symmetry": "E", "area_percent_of_strongest": 8, "kinetic_energy_and_motion": "O 76%; bends B₆O₁₈ groups"}, {"frequency_cm-1": 532, "symmetry": "A1", "area_percent_of_strongest": 1, "kinetic_energy_and_motion": "O 76%, Si 15%"}, {"frequency_cm-1": 533, "symmetry": "E", "area_percent_of_strongest": 3, "kinetic_energy_and_motion": "O 82%"}, {"frequency_cm-1": 578, "symmetry": "E", "area_percent_of_strongest": 14, "kinetic_energy_and_motion": "O 90%"}, {"frequency_cm-1": 614, "symmetry": "A1", "area_percent_of_strongest": 7, "kinetic_energy_and_motion": "O 94%; bends B₆O₁₈ groups"}, {"frequency_cm-1": 623, "symmetry": "E", "area_percent_of_strongest": 14, "kinetic_energy_and_motion": "O 88%; bends B₆O₁₈ groups"}, {"frequency_cm-1": 661, "symmetry": "A1", "area_percent_of_strongest": 16, "kinetic_energy_and_motion": "O 91%; bends B₆O₁₈ groups"}, {"frequency_cm-1": 664, "symmetry": "E", "area_percent_of_strongest": 5, "kinetic_energy_and_motion": "O 83%; bends B₆O₁₈ groups"}, {"frequency_cm-1": 704, "symmetry": "E", "area_percent_of_strongest": "<1", "kinetic_energy_and_motion": "O 85%; bends B₆O₁₈ groups"}, {"frequency_cm-1": 749, "symmetry": "E", "area_percent_of_strongest": 1, "kinetic_energy_and_motion": "O 70%, B 28%; stretches B–O"}, {"frequency_cm-1": 777, "symmetry": "E", "area_percent_of_strongest": "<1", "kinetic_energy_and_motion": "O 76%, B 22%; stretches B–O"}, {"frequency_cm-1": 781, "symmetry": "A1", "area_percent_of_strongest": "<1", "kinetic_energy_and_motion": "O 91%; stretches B–O symmetrically"}, {"frequency_cm-1": 815, "symmetry": "E", "area_percent_of_strongest": "<1", "kinetic_energy_and_motion": "O 58%, B 39%; stretches B–O"}, {"frequency_cm-1": 849, "symmetry": "A1", "area_percent_of_strongest": 44, "kinetic_energy_and_motion": "O 81%, B 17%; bends B₆O₁₈ groups"}, {"frequency_cm-1": 873, "symmetry": "E", "area_percent_of_strongest": 16, "kinetic_energy_and_motion": "O 61%, B 28%; stretches B–O"}, {"frequency_cm-1": 890, "symmetry": "E", "area_percent_of_strongest": 2, "kinetic_energy_and_motion": "O 66%, B 25%; stretches Si–O"}, {"frequency_cm-1": 896, "symmetry": "E", "area_percent_of_strongest": 5, "kinetic_energy_and_motion": "O 46%, B 36%, Si 17%; stretches Si–O"}, {"frequency_cm-1": 920, "symmetry": "A1", "area_percent_of_strongest": 6, "kinetic_energy_and_motion": "O 55%, B 26%, Si 18%; stretches Si–O"}, {"frequency_cm-1": 941, "symmetry": "E", "area_percent_of_strongest": 7, "kinetic_energy_and_motion": "O 48%, Si 26%, B 25%; stretches Si–O"}, {"frequency_cm-1": 967, "symmetry": "A1", "area_percent_of_strongest": 16, "kinetic_energy_and_motion": "O 48%, B 36%, Si 16%"}, {"frequency_cm-1": 977, "symmetry": "E", "area_percent_of_strongest": 31, "kinetic_energy_and_motion": "O 55%, Si 31%; stretches Si–O"}, {"frequency_cm-1": 998, "symmetry": "A1", "area_percent_of_strongest": 1, "kinetic_energy_and_motion": "B 44%, O 36%, Si 20%; stretches Si–O"}, {"frequency_cm-1": 1022, "symmetry": "E", "area_percent_of_strongest": 7, "kinetic_energy_and_motion": "O 46%, B 43%; stretches B–O antisymmetrically"}, {"frequency_cm-1": 1039, "symmetry": "E", "area_percent_of_strongest": 17, "kinetic_energy_and_motion": "B 71%, O 28%; stretches B–O"}, {"frequency_cm-1": 1047, "symmetry": "A1", "area_percent_of_strongest": 6, "kinetic_energy_and_motion": "B 42%, O 36%, Si 21%; stretches Si–O"}, {"frequency_cm-1": 1072, "symmetry": "E", "area_percent_of_strongest": "<1", "kinetic_energy_and_motion": "B 50%, O 47%; stretches B–O"}, {"frequency_cm-1": 1095, "symmetry": "E", "area_percent_of_strongest": 1, "kinetic_energy_and_motion": "B 71%, O 28%; stretches B–O"}, {"frequency_cm-1": 1119, "symmetry": "A1", "area_percent_of_strongest": 15, "kinetic_energy_and_motion": "B 74%, O 24%; stretches B–O"}], "optical_modes_by_where_symmetry_allows_them": {"Raman and infrared": "25A1 + 41E", "neither Raman nor infrared": "16A2"}, "mean_electronic_permittivity": 3.19}, "ground_state": {"method": "r²SCAN", "program": "dft", "energy_above_hull_meV_per_atom": 0, "magnetic_order": "none"}, "notes_on_the_results": {"notes": ["For the three strongest lines, the sites with at least 15% of the kinetic energy are: O5 (39%) in the E line at 435 cm⁻¹; O5 (23%), O6 (20%) and O4 (19%) in the E line at 340 cm⁻¹; O6 (38%), B (17%) and O3 (15%) in the A1 line at 849 cm⁻¹. An element's sites are numbered in the structure's order.", "Polar modes are given at their transverse frequencies, with only the Raman area that is scattered within about 15 cm⁻¹ of those. Their longitudinal and oblique waves scatter at other frequencies, up to 1240 cm⁻¹, and are left out of the lines, the total and the shares."]}, "run_times": {"this_property": ["r²SCAN DFPT Γ-point phonons, permittivity and Born charges with their ground state (42 atoms, 36 k-points, further k-points of its own for the field's response): 2.6 min on 16 vCPUs (AMD EPYC).", "r²SCAN DFPT Raman tensors and χ⁽²⁾ with their ground state (42 atoms, 16 k-points, further k-points of its own for the field's response): 1.8 min on 16 vCPUs (AMD EPYC).", "Together these used 70 vCPU-minutes."]}}